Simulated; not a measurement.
{"formula": "PdAuF5", "space_group": "C2/c", "property": "refractive index and optical absorption", "method": {"name": "r²SCAN by independent particles, moved to HSE06's gap, without excitons, local fields, phonons or spin–orbit coupling", "program": "dft", "known_error": "We have no test on magnets, and in our tests on 54 other crystals with direct gaps over 1.2 eV, it missed the refractive index measured below the gap by 3% on average."}, "notes": ["Spin–orbit coupling, which is left out, may change the gap and this spectrum.", "The onsets share the error of HSE06's gap. In our one test on a magnet of a 4d or 5d metal HSE06's gap was about 2 eV wider than the measured one, and in 44 magnetic insulators of 3d metals it missed by 0.7 eV on average.", "The remaining notes are on the crystal's structure and ground state.", "The ground state's band edges weren't searched for again with spin–orbit coupling, so its gap with that may be too wide. The ground state's two gaps alone don't show whether spin–orbit coupling has inverted the bands.", "With spin–orbit coupling a gap in r²SCAN is usually too narrow, unless the bands are inverted, so it needn't be nearer the real one than the gap without.", "r²SCAN can choose the wrong magnetic order, or give one to a crystal that really has none."], "caution": "Some of these results are doubtful; see the notes after them.", "values": {"refractive_index_at_long_wavelengths": 2.62, "electronic_permittivity": 6.86, "refractive_index_at_589_nm": 4.38, "refractive_index_at_589_nm_by_polarisation": {"at 4° from a": 2.17, "along b": 4.39, "nearly perpendicular to the ab plane": 5.84}, "birefringence_at_long_wavelengths": 0.733, "birefringence_at_589_nm": 3.673, "abbe_number": null, "onset_of_direct_absorption_at_1_per_μm_eV": 1.72, "onset_above_band_gap_eV": 0.04, "onset_of_direct_absorption_at_10_per_μm_eV": 1.94, "direct_absorption_at_589_nm_per_μm": 46, "efficiency_of_an_ideal_solar_cell_0.5_μm_thick_by_direct_absorption_percent": 27.8}, "structure": {"cell": {"a": 6.106, "b": 9.678, "c": 7.62, "beta": 102.6}, "sites": [["Pd", "4a", 0, 0, 0], ["Au", "4e", 0, 0.3608, 0.25], ["F", "4e", 0, 0.925, 0.25], ["F", "8f", 0.0597, 0.1972, 0.4288], ["F", "8f", 0.1737, 0.4792, 0.9238]], "relaxed_in": "r²SCAN", "starting_structure": "a calculated one from the Alexandria database"}, "ground_state": {"method": "r²SCAN", "program": "dft", "energy_above_hull_meV_per_atom": 92, "magnetic_order": "antiferromagnetic"}, "notes_on_the_results": {"notes": ["Every transition is moved up by 1.30 eV, which makes the least direct gap 1.72 eV, as in HSE06. The band gap in HSE06 is 1.68 eV, and without phonons nothing is absorbed between the two.", "The transition across r²SCAN's least direct gap is weak: its Kane energy 2|p|²/m is 0.15 eV, as a mean over polarisations. No transition at that point up to 3.0 eV higher has a mean Kane energy of 1 eV.", "Some polarisation reaches 1 per μm at 1.72 eV, and at 1.88 eV all of them do, a spread of 0.15 eV. The first polarisation lies at 23° from a and the last at 10° from c, 89° apart.", "Up to 9 eV, the mean ε₂, smoothed by 0.1 eV, has peaks of 17 at 2.2 eV and 2.5 at 7.1 eV.", "Light of 589 nm lies above the direct gap, so the index there is the real part of a complex one, which we haven't tested and which can change fast with the wavelength. The mean index doesn't rise from 656 nm to 486, where it is 3.97 and 2.45, so it has no Abbe number.", "Sunlight (AM1.5G) offers 23.0 mA/cm² above the band gap of 1.68 eV, of which a film 500 nm thick on a mirror, with no reflection at its front, absorbs 21.8. With only the radiative loss of a perfect absorber with that gap, a film's efficiency would be 27.8%. That is as uncertain as the absorption near the edge.", "The shift exceeds the gap that it corrects, so the strength of the absorption near the edge is uncertain. Where that absorption is strong, the index is uncertain too, even at long wavelengths. In a magnet one shift for all transitions is crude, and those within an ion's own shell, which colour many such crystals, are missing. If p, d or f levels of Au form a band edge, spin–orbit coupling mixes them, which can brighten a weak or forbidden transition, though not one that parity forbids, and can shrink the spread between polarisations.", "The remaining notes are on the crystal's structure and ground state.", "Without a U, the gap in r²SCAN of a compound with moments on an open d shell can be several times too narrow."]}, "run_times": {"this_property": ["HSE06 single point with band energies (28 atoms, 20 k-points, bands at 9 k-points, spin-polarised): 84 s on 16 vCPUs (AMD EPYC).", "r²SCAN single point with independent-particle optics (28 atoms, 80 k-points, 40-point k-mesh for the optics, 255 bands, k·p interpolation between the k-points, spin-polarised): 96 s on 16 vCPUs (AMD EPYC).", "r²SCAN single point with independent-particle optics (28 atoms, 80 k-points, 1 k-point for the optics, 53 empty bands, spin-polarised): 76 s on 16 vCPUs (AMD EPYC).", "Together these used 68 vCPU-minutes."]}}